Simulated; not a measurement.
{"formula": "Rb2BaNp2O7", "space_group": "I4/mmm", "property": "orbital make-up of the electronic states", "method": {"name": "r²SCAN+U (U = 1 eV on Np), with Löwdin's projections of the states", "program": "dft", "known_error": "We haven't tested it with a U on an f shell, and without a U another choice of orbitals often changes a share by 10 to 60% of itself, and typically moves a centre by 0.1 eV, or by 0.3 for an early metal's d and 0.7 for a metal's p."}, "notes": ["The DFT code projects the states on free atoms' orbitals, made orthogonal by Löwdin's method, and our own script averages over energy, so counts and shares are approximate.", "A shell's centre is the mean energy of the middle 80% of its filled states, over all its element's atoms, and its marks are the means around their 10% and 90% points. Its count includes its share of the bonds, so a formally empty shell has one too.", "What a shell has below the lowest energy that is counted, as in the 2s bands of N, O and F, is left out, so its count can be short.", "Energies are from the valence-band top, and states are counted down to −12 eV, or −17 for Rb 4p and Ba 5p. A shell may have gaps between its marks, so its centre is a mean and needn't be a level. Weight in a distant band can pull a mark far out, and the centre too.", "The U lowers the filled states of the shell that it acts on and raises the empty ones, so these figures depend on its size.", "In reality the 5f states of Np are much changed by spin–orbit coupling and by correlation, which are left out, so their figures are only a rough guide.", "The shares of the highest filled and the lowest empty state are means over any states that are degenerate with them. Those within 0.3 eV can differ, since a flatter band nearby can outweigh that state.", "The rest of the states lies in shells that aren't named, such as most elements' outer s, or in no orbital, as between the atoms. Most metals' empty p shells aren't projected on, so their neighbours' counts and shares take in part of that weight.", "The empty d shell of Ba is projected on for the shares, and not for the counts.", "The d shells of Ba and Np are wide enough to take in part of the neighbours' states, so their weight in the filled states can be too high.", "These states are calculated without spin–orbit coupling, which would split Ba 5p and Rb 4p.", "The remaining notes are on the crystal's structure and ground state.", "The ground state's moments on neptunium are the spins alone, without the orbital moments that spin–orbit coupling brings. The real moments on neptunium, and their order, may be quite different, or they may vanish.", "With spin–orbit coupling a gap in r²SCAN+U is usually too narrow, so it needn't be nearer the real one than the gap without.", "r²SCAN+U can choose the wrong magnetic order, or give one to a crystal that really has none."], "caution": "The crystal's structure or ground state is in some doubt; see the notes after the results.", "values": {"filled_shells": {"Rb 4p": {"electrons_per_atom": 5.9, "centre_eV": -10.98, "lower_mark_eV": -11.1, "upper_mark_eV": -10.9}, "Ba 5p": {"electrons_per_atom": 5.9, "centre_eV": -12.35, "lower_mark_eV": -12.4, "upper_mark_eV": -11.6}, "Np 6d": {"electrons_per_atom": 1.6, "centre_eV": -4.17, "lower_mark_eV": -5.2, "upper_mark_eV": -3.1}, "Np 5f": {"electrons_per_atom": 3.6, "centre_eV": -2.02, "lower_mark_eV": -3.7, "upper_mark_eV": -0.4}, "O 2p": {"electrons_per_atom": 4.8, "centre_eV": -3.21, "lower_mark_eV": -4.7, "upper_mark_eV": -2.0}}, "shares_within_0.3_eV_of_the_valence_band_top_percent": {"Np 5f": 72, "O 2p": 24, "Ba 5d": 1, "Np 6d": 1, "the rest": 2}, "shares_within_0.3_eV_of_the_conduction_band_bottom_percent": {"Np 5f": 88, "O 2p": 7, "Np 6d": 2, "Ba 5d": 1, "the rest": 2}, "shares_of_the_highest_filled_state_percent": {"Np 5f": 70, "O 2p": 26, "Ba 5d": 2, "Np 6d": 1, "the rest": 2}, "shares_of_the_lowest_empty_state_percent": {"Np 5f": 94, "O 2p": 3, "Ba 5d": 1, "the rest": 2}}, "structure": {"cell": {"a": 4.392, "c": 22.499}, "sites": [["Rb", "4e", 0, 0, 0.1904], ["Ba", "2a", 0, 0, 0], ["Np", "4e", 0, 0, 0.4042], ["O", "2b", 0, 0, 0.5], ["O", "4e", 0, 0, 0.3173], ["O", "8g", 0, 0.5, 0.0869]], "relaxed_in": "r²SCAN+U (U = 1 eV on Np)", "starting_structure": "a calculated one from the Alexandria database"}, "ground_state": {"method": "r²SCAN+U", "program": "dft", "energy_above_hull_meV_per_atom": 12, "magnetic_order": "antiferromagnetic"}, "notes_on_the_results": {"notes": ["The highest energy at which Rb 4p holds most of the states is −10.83 eV, and the next band begins 5.55 eV above that. The highest energy at which Ba 5p holds most of the states is −12.13 eV, and the next band begins 0.85 eV above that.", "The remaining notes are on the crystal's structure and ground state.", "An order of the f orbitals strains the crystal by up to 0.2% and shifts atoms by up to 0.05 Å, which is averaged out in the structure that is given.", "The electrons with a U may settle in several states, and this is the lowest that a search found in this cell."]}, "run_times": {"this_property": ["r²SCAN+U single point with density of states, 2 runs (24 atoms, 108 k-points, 507-point k-mesh for the density of states, spin-polarised): 4.3 to 6.2 min each on 16 vCPUs (Intel Xeon).", "Of these, the runs added for the analysis of the shells (methods run: r²SCAN+U) used 1.7 vCPU-hours.", "Of these, the runs added for the analysis of the band edges (methods run: r²SCAN+U) used 69 vCPU-minutes.", "A calculation may also rest on runs that weren't added for it."]}}